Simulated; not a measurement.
{"formula": "BaSnO3", "space_group": "Pm-3m", "property": "effective masses", "method": {"name": "r²SCAN without spin–orbit coupling or phonons, as the bare bands' conductivity masses, averaged over each edge's carriers at 300 K", "program": "The DFT code and BoltzTraP2 26.3.1", "known_error": "In our tests against HSE06 with spin–orbit coupling, r²SCAN's mean masses were 8% off for the electrons of 12 semiconductors and 13% off for the holes of nine, which were mostly too light."}, "notes": ["The distance to the next band is the least at one k-point, among the states within 0.1 eV of the edge.", "The remaining notes are on the crystal's structure and ground state.", "The gap of an oxide of Zn, Cd, In or tetravalent Sn in r²SCAN is often half the real one."], "structure": {"cell": {"a": 4.131}, "sites": [["Ba", "1a", 0, 0, 0], ["Sn", "1b", 0.5, 0.5, 0.5], ["O", "3c", 0, 0.5, 0.5]], "relaxed_in": "r²SCAN", "starting_structure": "a calculated one from the Open Quantum Materials Database"}, "values": {"electron_mass_mₑ": 0.2, "electron_density_of_states_mass_mₑ": 0.2, "effective_density_of_conduction_states_at_300_K_per_cm3": 2.2e+18, "conduction_bottom_at": "Γ", "distance_to_the_next_conduction_band_eV": 3.92, "hole_mass_mₑ": 1.9, "hole_density_of_states_mass_mₑ": 6.4, "effective_density_of_valence_states_at_300_K_per_cm3": 4.1e+20, "valence_top_at": "R", "distance_to_the_next_valence_band_eV": 0.0}, "measured": ["The measured electron mass is about 0.19 mₑ (quoted by Aggoune et al., arXiv:2105.07817, 2021).", "A mass that is measured cold, with few carriers, is for the band's edge, and in a polar crystal is raised by phonons, unless it has been corrected for that. A light band usually flattens away from its edge, so a mean over warm carriers is somewhat heavier.", "Measured on BaSnO3 (cubic perovskite, Pm-3m): electron mass 0.19 m_e (doped, film, 300 K, FTIR free carrier absorption with Hall carrier concentration).", "Measured on BaSnO3 (cubic perovskite, Pm-3m): electron mass 0.19 m_e (film, 1.6e+19 carriers per cm³, n-type, at or below this carrier density).", "Measured on BaSnO3 (Pm-3m): electron mass 0.4 m_e (film, 298 K, from thermopower versus carrier density, La-doped, thermopower modulation)."], "ground_state": {"method": "r²SCAN", "program": "dft", "energy_above_hull_meV_per_atom": 0, "magnetic_order": "none"}, "notes_on_the_results": {"notes": ["Three bands meet at the valence top.", "The remaining notes are on the crystal's structure and ground state.", "The crystal's relaxation began in space group I4/mcm with 10 atoms in the primitive cell, and ended within 0.03 Å of the higher symmetry of space group Pm-3m."]}, "run_times": {"this_property": ["r²SCAN single point with band energies, 6 runs (5 atoms, 128 k-points): from 4 s (bands at 40 k-points) to 10 s (bands at 320 k-points) on 4 vCPUs (AMD EPYC), summing to 41 s.", "BoltzTraP2, band interpolation and Boltzmann transport (5 atoms, 4 bands, 318 irreducible k-points): 19 s on 4 vCPUs (AMD EPYC).", "Together these used 4.0 vCPU-minutes."]}}